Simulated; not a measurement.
{"step": "CH2OH* → CHOH* + H*", "face": "NiSi(010)", "about": "Part of a network of reactions for the thermal atomic layer deposition of NiSi on itself. The slab was cut from the crystal at rev-vdW-DF2's lattice (a = 5.156, b = 3.364, c = 5.600 Å), and is 6.7 Å thick, with its lowest 40% of atoms held and Ni and Si outermost. In rev-vdW-DF2 its surface energy is 16% above that of the lowest face that was tried, (111), at chemical potentials midway between those of the film's equilibria with its two neighbouring solids. In rev-vdW-DF2's tests of this slab with Cl, CO and an adatom, a finer k-mesh than the energies' moved an energy of adsorption by up to 0.01 eV (0.9%), a wider cell (where the site was the same) by 0.05 eV (3.9%), and more held layers by 0.03 eV (2.3%), where the percentages are of those energies' mean size. Large adsorbates in the wide cell also shift the top atoms sideways, by up to 0.5 Å, which those tests don't cover. ", "method": "Plane-wave PAW DFT in our DFT code. rev-vdW-DF2 made the structures and vibrations, from starts that learned potentials proposed, and r²SCAN+rVV10, optB88-vdW and RPBE are single points on those structures. optB88-vdW is close kin to rev-vdW-DF2, so their agreement shows little, and RPBE has no dispersion, so it binds large fragments too weakly. A star marks what is adsorbed. Each fragment is alone in its cell on a clean face, where a film that grows is crowded and rough. Energies are electronic, with no zero-point energy unless they say so. The slab is Ni40Si40, with its lowest 32 atoms held, in a cell of 1.16 nm² by 22.5 Å, with a dipole correction. Its k-mesh is 2×2 shifted for structures and 3×3 shifted for energies, which are extrapolated from a Gaussian smearing of 0.2 eV. Each energy had a search for lower electronic states. rev-vdW-DF2's also tested for a magnet, and the other methods have spin only where it found one. Wavenumbers are with the slab held still, so by the reduced mass the stretch of a bond to one of its atoms is too low, by up to about half where that atom is much the lighter. Reactants and products are each at their lowest found, and apart, from runs that aren't among those timed here. Atoms count as bonded within 1.22 times the sum of their covalent radii plus 0.1 Å, and hollows of different stacking aren't told apart.", "search": "The learned potential PET-MAD began 18 scans and 40 guesses with the bonds half made, and refined the lowest, which it also tried at 24 other places. Another learned potential climbed from 32 copies of the lowest tops. DFT tried 4 of the lowest paths, and a lower one may exist. Moves between sites and conformers are taken to be faster than the step. One calculator jumped between all these structures, which is the likely cause of any warning on its trajectory's energy.", "known_errors": ["Against 15 barriers of small molecules on Ru, Rh, Ir and NiAl, derived from measurements (three are those of functionals that match molecular beams, one of them RPBE), the mean absolute error was 0.41 eV (46% of the mean size) in rev-vdW-DF2, 0.50 (55%) in r²SCAN+rVV10, 0.35 (39%) in optB88-vdW and 0.16 (18%) in RPBE. On average rev-vdW-DF2 put the 7 from the gas 0.56 eV (77%) too low, the 5 splittings on the surface 0.29 eV (31%) too low and the 3 recombinations 0.28 eV (22%) too high. In rev-vdW-DF2, 29 differences between them of over 0.2 eV (0.87 on average) were 58% off, and 86% had the right sign. So rev-vdW-DF2 missed our pass mark (0.2 eV and 25%, with differences under 50% off and 85% right in sign). RPBE met it. Trends between faces are barely tested. No measured case had a halogen, a precursor or a large ligand, or was on Mo or a silicide.", "A random 162 steps were searched again on PET-MAD alone, about three times as hard and from another seed. In rev-vdW-DF2 its top was over 0.1 eV lower (about 14% of a typical barrier) in 24, and that much higher in 11. Only 10 of the lower ones were converged saddles that lead to the products, and those were at most 0.5 eV lower.", "As a test of the program alone, VASP made r²SCAN+rVV10 single points on the same structures for 1099 steps of smaller fragments without spin. Its barriers differed from our DFT code's by a mean 0.004 eV (0.6% of their mean size), and by at most 0.03."], "outcome": "The top is a saddle that was converged on DFT's forces, with a negative curvature along its mode. DFT relaxations from its two sides gave the structures before and after it. Those could stop at 0.05 eV/Å, so either may be a shelf and no true minimum.", "top_above_the_reactants_eV": {"rev-vdW-DF2": 1.26, "r²SCAN+rVV10": 1.38, "optB88-vdW": 1.25, "RPBE": 1.16, "range": "0.22 eV, 17% of their mean size (0.13 eV without RPBE)"}, "reaction_energy_eV": {"rev-vdW-DF2": 0.25, "r²SCAN+rVV10": 0.17, "optB88-vdW": 0.23, "RPBE": 0.25, "range": "0.08 eV, 36% of their mean size (0.08 eV without RPBE)", "signs": "agree"}, "rates": {"about": "By transition-state theory, at kT/h over the highest in free energy of the top and the two sides, with no tunnelling, diffusion or count of equivalent paths. Where two fragments meet, a constant is per site, and is to be multiplied by both coverages. The adsorbate's atoms vibrate harmonically on a rigid slab, with imaginary modes and those under 50 cm⁻¹ raised to that, which understates the entropy of what is loosely bound.", "°C": [200, 300, 400], "forward": {"rev-vdW-DF2_zero_point_change_to_the_top_eV": -0.16, "rev-vdW-DF2_prefactor_over_the_top_at_300_°C_per_s": "2.4e+13", "log10_rate_constant_per_s": {"rev-vdW-DF2": [1.6, 3.7, 5.2], "r²SCAN+rVV10": [0.3, 2.7, 4.4], "optB88-vdW": [1.7, 3.8, 5.3], "RPBE": [2.7, 4.7, 6.0], "range": [2.4, 2.0, 1.6], "range_without_RPBE": [1.4, 1.1, 0.9]}}, "backward": {"rev-vdW-DF2_zero_point_change_to_the_top_eV": -0.06, "rev-vdW-DF2_prefactor_over_the_top_at_300_°C_per_s": "3.1e+13", "log10_rate_constant_per_s": {"rev-vdW-DF2": [3.3, 5.1, 6.4], "r²SCAN+rVV10": [1.2, 3.4, 4.9], "optB88-vdW": [3.1, 5.0, 6.3], "RPBE": [4.4, 6.1, 7.2], "range": [3.2, 2.7, 2.3], "range_without_RPBE": [2.1, 1.7, 1.5]}}}, "in_rev-vdW-DF2": {"apart": {"CH2OH*": "C to 1 Si; O to 1 Si", "CHOH*": "C to 2 Si; O to 1 Ni", "H*": "H to 1 Si"}, "along_the_path": {"before": {"eV_against_the_top_on_the_structures_mesh": -1.01, "parting_C1–H2_Å": 1.1, "bonded": "C to 1 Si; O to 1 Si"}, "top": {"eV_against_the_top_on_the_structures_mesh": 0.0, "parting_C1–H2_Å": 1.8, "bonded": "C to 1 Si; H to 1 Si"}, "after": {"eV_against_the_top_on_the_structures_mesh": -0.91, "parting_C1–H2_Å": 4.04, "bonded": "C to 2 Si; H to 1 Si"}}, "at_the_top": {"bonds_to_the_slab_Å": {"C1–Si(s)": [1.91], "H2–Si(s)": [1.58]}, "own_bonds_Å": {"C1–H3": 1.1, "C1–O4": 1.33, "O4–H5": 1.0}, "bader_charge_e": -0.94, "bader_charges_e": {"C1": 0.01, "H2": -0.49, "H3": 0.08, "O4": -1.07, "H5": 0.53}, "work_function_eV": {"clean": 5.01, "with_it": 4.85}, "largest_move_of_a_slab_atom_Å": 0.13, "wavenumbers_cm-1": "669i 102 129 273 294 531 533 750 863 1159 1224 1358 1610 3002 3110", "structure_Å": "C1 0.00 0.00 1.75; H2 0.49 -1.68 1.33; H3 -0.67 -0.41 2.51; O4 1.09 0.50 2.31; H5 1.68 0.93 1.62; Si(s) -0.72 0.51 0.06; Si(s) 1.34 -1.96 0.03"}}, "run_times": ["a search for a fragment's poses with the learned potential PET-MAD (85 atoms): 160 s on 16 vCPUs (Intel Xeon).", "a search for a step's saddles with the learned potential PET-MAD (85 atoms): 1,146 s on 16 vCPUs (AMD EPYC).", "rev-vdW-DF2 search for a saddle and its ends in our DFT code, with the learned potential PET-MAD choosing the steps, 2 runs (85 atoms): 715 to 1,562 s each on 16 vCPUs (AMD EPYC, Intel Xeon).", "rev-vdW-DF2 relaxation of a slab in our DFT code (80 atoms): 40 s on 16 vCPUs (Intel Xeon).", "rev-vdW-DF2 single point on a slab in our DFT code, with a search for lower electronic states, 3 runs (80 to 85 atoms): 25 to 288 s each on 16 vCPUs (AMD EPYC, Intel Xeon).", "r²SCAN+rVV10 single point on a slab in our DFT code, with a search for lower electronic states, 2 runs (80 to 85 atoms): 145 to 243 s each on 16 vCPUs (AMD EPYC, Intel Xeon).", "optB88-vdW single point on a slab in our DFT code, with a search for lower electronic states, 2 runs (80 to 85 atoms): 48 to 57 s each on 16 vCPUs (Intel Xeon).", "RPBE single point on a slab in our DFT code, with a search for lower electronic states, 2 runs (80 to 85 atoms): 28 to 126 s each on 16 vCPUs (AMD EPYC, Intel Xeon).", "searches for saddles and their ends with a learned potential, and not DFT (85 atoms): 21 s on one shared H100.", "rev-vdW-DF2 force constants of an adsorbate by finite differences in our DFT code (85 atoms): 315 s on 16 vCPUs (AMD EPYC)."]}